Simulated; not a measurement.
{"formula": "FeSb2F12", "space_group": "P-1", "property": "dielectric response", "method": {"name": "r²SCAN+U+rVV10 (U = 2.5 eV on Fe) finite displacements for the vibrations and the Born charges, by forces and Berry phases, and HSE06 perturbation theory for the electronic permittivity, at 0 K, in its magnetic order", "program": "dft", "known_error": "In our tests of this method on magnetic insulators in which HSE06 gave a value, most of them with a U, the electronic permittivity was typically 5% from the measured one (12 crystals, whose mean errors reached 10%), and the static one typically 7% (15, many measured at room temperature, whose mean errors reached 21%), but no tested crystal was made of layers or chains."}, "notes": ["Perturbation theory here doesn't take r²SCAN with spin, so the electronic permittivity is HSE06's, on the same structure.", "The indices and the reflectance, at normal incidence, hold well below the gap and above the vibrations, and the polarisability is by Clausius and Mossotti's relation. A single permittivity is a mean over directions, and the single index and the reflectance follow from the mean electronic permittivity. The principal indices are listed lowest first, and the birefringence is their spread.", "Tensors have x along a and y in the plane of a and b, and a Born tensor is that of the atom at its site's listed position, with a row for each direction of the field. An element's sites are numbered in the structure's order.", "The listed frequencies are harmonic, at Γ and transverse, with each degenerate set given once. Stability away from Γ wasn't calculated.", "The values leave out spin–orbit coupling.", "The remaining notes are on the crystal's structure and ground state.", "In our tests on five chlorides and bromides, the gap in r²SCAN with a U was up to 1.5 eV too narrow. We have tested no fluoride, whose gap may be several eV too narrow.", "r²SCAN+U+rVV10 can choose the wrong magnetic order, or give one to a crystal that really has none."], "values": {"static_permittivity": 4.63, "electronic_permittivity": 2.17, "ionic_permittivity": 2.46, "refractive_index": 1.47, "principal_refractive_indices": [1.471, 1.474, 1.476], "birefringence": 0.005, "reflectance_below_the_gap": 0.037, "electronic_polarisability_Å3_per_formula_unit": 13.1, "static_permittivity_tensor": [[4.54, -0.1, 0.13], [-0.1, 4.65, 0.13], [0.13, 0.13, 4.7]], "electronic_permittivity_tensor": [[2.17, 0, 0], [0, 2.17, -0.01], [0, -0.01, 2.17]], "born_charges_e": [{"site": "Fe", "mean": 2.38, "tensor": [[2.28, -0.07, -0.18], [0.03, 2.64, 0.02], [0.26, 0.03, 2.23]]}, {"site": "Sb", "mean": 4.2, "tensor": [[4.2, 0.04, 0.13], [-0.06, 4.1, 0.07], [-0.16, 0.06, 4.29]]}, {"site": "F1", "mean": -0.79, "tensor": [[-0.71, 0.05, -0.17], [0.06, -0.66, 0.09], [-0.19, 0.11, -1.0]]}, {"site": "F2", "mean": -1.03, "tensor": [[-0.72, 0.09, 0.09], [0.09, -1.39, -0.57], [0.07, -0.52, -0.97]]}, {"site": "F3", "mean": -1.0, "tensor": [[-1.22, -0.41, 0.39], [-0.37, -0.88, 0.27], [0.35, 0.24, -0.91]]}, {"site": "F4", "mean": -0.99, "tensor": [[-1.06, 0.3, -0.41], [0.3, -0.85, 0.28], [-0.36, 0.27, -1.07]]}, {"site": "F5", "mean": -0.79, "tensor": [[-0.73, 0.15, 0.08], [0.16, -0.85, -0.13], [0.13, -0.18, -0.81]]}, {"site": "F6", "mean": -0.78, "tensor": [[-0.91, -0.18, -0.02], [-0.19, -0.79, -0.03], [0.03, 0.01, -0.65]]}], "infrared_active_frequencies_cm-1": [87, 99, 110, 160, 166, 187, 199, 209, 232, 249, 262, 270, 313, 330, 347, 510, 524, 583, 674, 677, 691], "permittivity_that_each_adds": [0.12, 0.02, 0.03, 0.23, 0.17, 0.23, 0.11, 0.24, 0.25, 0.2, 0.11, 0.06, 0.08, 0.13, 0.05, 0.09, 0.07, 0.11, 0.05, 0.06, 0.05], "other_optical_frequencies_cm-1": [59, 81, 92, 106, 124, 163, 175, 194, 213, 251, 277, 279, 298, 312, 332, 432, 506, 618, 673, 678, 704], "highest_polar_longitudinal_frequency_cm-1": 723}, "structure": {"cell": {"a": 4.954, "b": 5.42, "c": 8.497, "alpha": 74.9, "beta": 90.57, "gamma": 63.67}, "sites": [["Fe", "1a", 0, 0, 0], ["Sb", "2i", 0.2622, 0.5118, 0.7313], ["F", "2i", 0.0329, 0.2579, 0.4511], ["F", "2i", 0.0056, 0.728, 0.8706], ["F", "2i", 0.0637, 0.2715, 0.7947], ["F", "2i", 0.4665, 0.7392, 0.0618], ["F", "2i", 0.464, 0.7404, 0.3708], ["F", "2i", 0.4546, 0.7427, 0.7151]], "relaxed_in": "r²SCAN+U+rVV10 (U = 2.5 eV on Fe)", "starting_structure": "a guess, made by putting other elements into another crystal's structure, and relaxing or resizing it with learned potentials"}, "ground_state": {"method": "r²SCAN+U+rVV10", "program": "dft", "energy_above_hull_meV_per_atom": 0, "magnetic_order": "antiferromagnetic"}, "notes_on_the_results": {"notes": ["Light that passes straight through the layers has indices of 1.473 and 1.475, which differ by 0.001.", "For a field straight across the layers the static permittivity is 4.70. Of the 2.46 that the ions add to the mean permittivity, 0.25 comes from the vibration at 232 cm⁻¹ (kinetic energy 82% F and 11% Sb), 0.24 from that at 209 cm⁻¹ (60% F, 24% Fe and 16% Sb) and 0.23 from that at 160 cm⁻¹ (86% F and 13% Fe). The lowest vibration that adds 0.1 or more is at 87 cm⁻¹ (82% F and 17% Fe), and adds 0.12. The polar vibrations' mean frequency, weighted by what each adds and taken over inverse squares, is 195 cm⁻¹.", "The lowest optical vibration's kinetic energy is 63% F and 37% Sb, and the highest one's 83% F and 17% Sb.", "The structure's symmetry forbids piezoelectricity.", "A comparison in PBEsol, with a U of 3.5 eV on Fe, without dispersion forces, on the crystal relaxed again, gave no result. The electrons, or their response, did not reach self-consistency. That relaxation, and any run in PBEsol with phonons or Berry phases, count in this record's times, but not in its values."]}, "run_times": {"this_property": ["r²SCAN+U+rVV10 finite-difference Γ-point phonons with their ground state (30 atoms, 48 k-points, spin-polarised): 34 min on 16 vCPUs (Intel Xeon).", "r²SCAN+U+rVV10 single point with Berry-phase polarisation, 46 runs (30 atoms, 72 k-points, spin-polarised): 41 s to 4.5 min each on 16 vCPUs, summing to 89 min.", "HSE06 single point (30 atoms, 12 k-points, spin-polarised): 14 min on 16 vCPUs (Intel Xeon).", "HSE06 DFPT permittivity and Born charges with their ground state (30 atoms, 12 k-points, further k-points of its own for the field's response, spin-polarised): 16 min on 32 vCPUs (Intel Xeon).", "PBEsol+U single point, 2 runs (30 atoms, 30 k-points, spin-polarised): 5 to 7 s each on 16 vCPUs (AMD EPYC).", "PBEsol+U search for the lowest filling of the orbitals (30 atoms, 12 k-points, spin-polarised, light settings): 2.6 min on 4 vCPUs (Intel Xeon).", "PBEsol+U relaxation, 3 runs (30 atoms, spin-polarised): from 15 s (24 k-points, 2 steps) to 84 s (96 k-points, 2 steps) on 16 vCPUs, summing to 2.2 min.", "PBEsol+U single point with band energies, 2 runs (30 atoms, 96 k-points, spin-polarised): 21 s (bands at 7 k-points) and 38 s (bands at 68 k-points) on 16 vCPUs (AMD EPYC).", "PBEsol+U DFPT Γ-point phonons, permittivity and Born charges with their ground state, with its SCF unconverged, 2 runs (30 atoms, 48 k-points, spin-polarised): 2.4 to 4.3 h each on 16 vCPUs (Intel Xeon).", "Together these used 154 vCPU-hours."]}}